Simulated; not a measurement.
{"formula": "CoCrSe2", "space_group": "Pmm2", "property": "band gap", "method": {"name": "HSE06, without phonons or spin–orbit coupling", "program": "dft", "known_error": "In our tests HSE06 left no gap in two magnets that are measured to have one of about 1 eV or more."}, "notes": ["The calculation keeps the crystal's symmetry, so it could miss a gap that needs orbitals or charges to order, or atoms to pair.", "The remaining notes are on the crystal's structure and ground state.", "Without a U, r²SCAN+rVV10 can turn an insulating sulfide or selenide with moments into a metal, as r²SCAN did GaV₄S₈ in our tests, though most such metals had no gap in HSE06 either.", "r²SCAN+rVV10 can give a metal moments that are too large, or that the real one lacks, and can choose the wrong order.", "r²SCAN puts the magnetic metals Cr, Fe and Co too low in energy beside many of their compounds, so this crystal's energy above the hull may be too high."], "structure": {"cell": {"a": 3.852, "b": 3.874, "c": 5.521}, "sites": [["Co", "1a", 0, 0, 0], ["Cr", "1d", 0.5, 0.5, 0.0043], ["Se", "1b", 0, 0.5, 0.7425], ["Se", "1c", 0.5, 0, 0.264]], "relaxed_in": "r²SCAN+rVV10", "starting_structure": "a calculated one from the Alexandria database"}, "values": {"band_gap_eV": 0.0}, "ground_state": {"method": "r²SCAN+rVV10", "program": "dft", "energy_above_hull_meV_per_atom": 179, "band_gap_eV": 0.0, "magnetic_order": "antiferromagnetic"}, "notes_on_the_results": {"notes": ["The remaining notes are on the crystal's structure and ground state.", "The crystal's structure is within 0.1 Å of space group P-4m2.", "The crystal's relaxation began in space group Pm with 4 atoms in the primitive cell, and ended within 0.03 Å of the higher symmetry of space group Pmm2."]}, "run_times": {"this_property": ["HSE06 single point with band energies, 2 runs (8 atoms, 96 k-points, bands at 4 k-points, spin-polarised): 4.2 to 5.1 min each on 16 vCPUs (AMD EPYC).", "PBEsol+U single point, 2 runs (8 atoms, 18 k-points, spin-polarised): 9 to 12 s each on 4 vCPUs (AMD EPYC).", "PBEsol+U search for the lowest filling of the orbitals (8 atoms, 18 k-points, spin-polarised, light settings): 44 s on 4 vCPUs (AMD EPYC).", "Together these used 2.5 vCPU-hours."]}}